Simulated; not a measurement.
{"formula": "RbPbCo2Cl8", "space_group": "R-3", "property": "electric field gradients and quadrupole couplings", "method": {"name": "r²SCAN+U+rVV10 (U = 2.3 eV on Co)", "program": "dft", "known_error": "These runs use the DFT code's usual PAW data, as the ground state did."}, "notes": ["The gradients are for atoms at rest. Vzz is the tensor's principal value of largest size. A coupling is the size of eQVzz/h, for the isotope's tabulated quadrupole moment Q (Stone, IAEA, INDC(NDS)-0833, 2021). A site's number counts its element's sites in the structure's order.", "Spin–orbit coupling is left out, which can move the gradients at and beside Pb. In our tests it moved some heavy elements' by next to nothing, and Bi's in Bi₂Se₃ by over half.", "We haven't compared a gradient at Pb with measurement, so the known error doesn't cover it.", "The gradients are those of the magnetic state, whose order, uneven filling of the orbitals or slight distortion can give a site a gradient or an asymmetry that the structure's symmetry forbids. Where it makes a site's atoms differ, the largest is given. An NQR line leaves out the hyperfine field of that order, which would split it.", "The remaining notes are on the crystal's structure and ground state.", "r²SCAN+U+rVV10 can choose the wrong magnetic order, or give one to a crystal that really has none."], "caution": "Some of these results are doubtful; see the notes after them.", "structure": {"cell": {"a": 6.416, "c": 27.098}, "sites": [["Rb", "3a", 0, 0, 0], ["Pb", "3b", 0, 0, 0.5], ["Co", "6c", 0, 0, 0.2527], ["Cl", "6c", 0, 0, 0.3338], ["Cl", "18f", -0.0142, 0.3495, 0.4414]], "relaxed_in": "r²SCAN+U+rVV10 (U = 2.3 eV on Co)", "starting_structure": "a calculated one from the Alexandria database"}, "values": {"sites": {"Rb": {"Vzz_1e21_V_per_m2": 0.07, "asymmetry": 0.0, "isotope": "87Rb", "quadrupole_coupling_size_MHz": 0.213, "highest_NQR_line_MHz": 0.106}, "Pb": {"Vzz_1e21_V_per_m2": -0.67, "asymmetry": 0.0}, "Co": {"Vzz_1e21_V_per_m2": 1.94, "asymmetry": 0.0, "isotope": "59Co", "quadrupole_coupling_size_MHz": 19.7, "highest_NQR_line_MHz": 4.22}, "Cl1": {"Vzz_1e21_V_per_m2": 8.56, "asymmetry": 0.0, "Vzz_axis": "along c (towards a neighbouring Co)", "isotope": "35Cl", "quadrupole_coupling_size_MHz": 16.9, "highest_NQR_line_MHz": 8.46}, "Cl2": {"Vzz_1e21_V_per_m2": 10.3, "asymmetry": 0.98, "isotope": "35Cl", "quadrupole_coupling_size_MHz": 20.3, "highest_NQR_line_MHz": 11.7}}}, "ground_state": {"method": "r²SCAN+U+rVV10", "program": "dft", "energy_above_hull_meV_per_atom": 99, "magnetic_order": "ferromagnetic", "kind_of_order_is_decided_in_this_method": false}, "notes_on_the_results": {"notes": ["By Löwdin's projections in the DFT code, Cl1's p orbital along the axis of Vzz holds 1.77 electrons, and the two across it 1.91 each on average; Cl2's p orbital along the axis of Vzz holds 1.72 electrons, and the two across it 1.90 each on average. These counts move charge from anions to cations, so they compare only between sites with like neighbours, and to about 0.03 electron. In our tests an imbalance of under 0.2 electron followed the gradient poorly.", "At Rb, Pb and Co, a coarser mesh of k-points may change the gradient by up to a quarter, or by 0.04 × 10²¹ V/m² where it is small.", "Where the asymmetry is near 1, Vzz's sign and axis say little.", "The remaining notes are on the crystal's structure and ground state.", "The magnetic order is undecided, since the lowest states are too close to rank with confidence.", "The electrons with a U may settle in several states, and this is the lowest that a search found in this cell.", "The ground state's Fermi level lies about 0.2 eV below a gap of about 2.7 eV, with 1 hole between them for every 12 atoms.", "The crystal comes out as a metal with its U, which suits insulators: a U favours moments, and an order of charges or orbitals that would open a gap can be missed."]}, "run_times": {"this_property": ["r²SCAN+U+rVV10 single point with electric field gradients (12 atoms, 600 k-points, spin-polarised): 2.6 min on 16 vCPUs (Intel Xeon).", "r²SCAN+U+rVV10 single point with electric field gradients on a coarser k-mesh as a check (12 atoms, 320 k-points, spin-polarised): 59 s on 16 vCPUs (Intel Xeon).", "r²SCAN+U+rVV10 single point (12 atoms, 384 k-points, spin-polarised): 2.7 min on 16 vCPUs (Intel Xeon).", "Together these used 1.7 vCPU-hours."]}}